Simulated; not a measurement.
{"formula": "LaS", "space_group": "Fm-3m", "property": "relaxed structure and ground state", "method": {"name": "r²SCAN", "program": "VASP 6.6.1", "in_general": "The crystal is relaxed with density functional theory in VASP, a plane-wave PAW code, using r²SCAN, a meta-GGA functional, with spin. DFT starts from a learned potential's guess (PET-MAD or PET-OMat) where that lies near the starting structure, and from the starting structure too where the guess goes far. A few collinear magnetic orders are tried wherever a moment survives, and the relaxation keeps the starting symmetry unless such an order lowers it. All this is at 0 K, for perfectly ordered crystals, without zero-point energy, spin–orbit coupling, a Hubbard U or long-range dispersion forces. VASP gives the energies, forces and stresses, and our own optimiser moves the atoms and the cell, with the stress corrected for the finite cutoff."}, "values": {"volume_Å3_per_atom": 25.5, "density_g_per_cm3": 5.57, "formation_energy_eV_per_atom": -2.439, "cohesive_energy_eV_per_atom": 5.87, "band_gap_eV": 0.0, "magnetic_order": "none"}, "structure": {"cell": {"a": 5.887}, "sites": [["La", "4a", 0, 0, 0], ["S", "4b", 0.5, 0.5, 0.5]], "relaxed_in": "r²SCAN", "starting_structure": "a measured one from the Crystallography Open Database", "before_relaxation": {"space_group": "Fm-3m", "cell": {"a": 5.854}, "sites": [["La", "4a", 0, 0, 0], ["S", "4b", 0.5, 0.5, 0.5]]}}, "measured": ["Measured at an unlisted temperature: a = 5.854 Å (High Temperature Science 2, 398, 1970; COD 1539531). The relaxed volume is 1.7% larger."], "notes_on_the_results": {"notes": ["Relaxed LaS: space group Fm-3m, 2 atoms in the primitive cell, 25.50 Å³ per atom, 5.57 g/cm³", "Neighbours: La has 6 S at 2.94 Å [LaS₆ octahedron]. S has 6 La at 2.94 Å.", "Formation energy: −2.439 eV per atom, from double hcp La (space group P6_3/mmc) and orthorhombic S₈ (space group Fddd).", "Cohesive energy: 5.87 eV per atom, from free atoms. The elements' own are La 3.93, S 2.93. These all leave out spin–orbit coupling, which usually lowers a free atom's energy more than a bound one's, and so would probably lower the crystal's cohesive energy by up to about 0.05 eV per atom.", "Magnetism: no moments. No lower state came from starting with parallel spins. The first, coarse run had moments, which died in the relaxation.", "Band gap (r²SCAN): none, so it is a metal. The density of states at the Fermi level, averaged over about 0.1 eV, is 0.59 per eV per atom."]}, "run_times": {"this_calculation": ["VASP, r²SCAN single point, 3 runs (2 atoms, light settings): from 20 s (5×5×5 k-mesh, spin-polarised) to 47 s (9×9×9 k-mesh, spin-polarised) on 4 vCPUs (AMD EPYC), summing to 88 s.", "The learned potential PET-OMat, finite-difference Hessian to precondition DFT's relaxation, 3 runs (2 atoms): 10 to 11 s each on 4 vCPUs (AMD EPYC), summing to 31 s.", "VASP, r²SCAN relaxation, 3 runs (2 atoms, 3 steps): from 2.3 min (1,024 k-points, spin-polarised) to 2.4 min (13×13×13 k-mesh) on 4 vCPUs (AMD EPYC), summing to 7.1 min.", "VASP, r²SCAN single point with band energies (2 atoms, 1,024 k-points, bands at 96 k-points): 55 s on 4 vCPUs (AMD EPYC).", "Together these used 40 vCPU-minutes."]}}